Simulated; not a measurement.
{"formula": "C20H17O2P", "space_group": "Cc", "property": "effective masses", "method": {"name": "r²SCAN+rVV10 without spin–orbit coupling or phonons, as the bare bands' conductivity masses, averaged over each edge's carriers at 300 K", "program": "The DFT code and BoltzTraP2 26.3.1"}, "notes": ["A carrier's mass is the harmonic mean over directions.", "The distance to the next band is the least at one k-point, among the states within 0.1 eV of the edge.", "A density-of-states mass gives the effective density of states at 300 K, and can lie under the conductivity mass where a band isn't parabolic.", "Values are capped at 50 mₑ. A heavier mass is only rough, and the interpolation's noise can make it far too light.", "Coordinates of k are in the reciprocal axes of the conventional cell.", "The remaining notes are on the crystal's structure and ground state.", "In a crystal of molecules, the gap in r²SCAN+rVV10 was typically 35 to 45% narrower than by G₀W₀ in our tests."], "values": {"electron_mass_mₑ": 4.9, "electron_masses_by_direction_mₑ": {"along c": 1.8, "along b": 36, "normal to the bc plane": "over 50"}, "electron_density_of_states_mass_mₑ": 6.3, "effective_density_of_conduction_states_at_300_K_per_cm3": 3.9e+20, "conduction_bottom_at": "zone-boundary point k = (0, 1, 0)", "distance_to_the_next_conduction_band_eV": 0.3, "hole_mass_mₑ": "over 50", "hole_masses_by_direction_mₑ": {"along b": "over 50", "at 18° from [10−1]": "over 50", "at 4° from [101]": "over 50"}, "hole_density_of_states_mass_mₑ": 24, "effective_density_of_valence_states_at_300_K_per_cm3": 2.9e+21, "valence_top_at": "near k = (0.04, 0, −0.29)", "distance_to_the_next_valence_band_eV": 0.0}, "structure": {"cell": {"a": 11.899, "b": 17.429, "c": 8.419, "beta": 116.19}, "sites": [["C", "4a", 0, 0.0054, 0], ["C", "4a", 0.0049, 0.435, 0.3611], ["C", "4a", 0.0498, 0.0778, 0.0023], ["C", "4a", 0.0608, 0.0595, 0.4817], ["C", "4a", 0.0667, 0.3701, 0.3442], ["C", "4a", 0.0682, 0.49, 0.4894], ["C", "4a", 0.161, 0.0853, 0.9862], ["C", "4a", 0.1724, 0.0524, 0.4658], ["C", "4a", 0.1826, 0.1985, 0.441], ["C", "4a", 0.1949, 0.4805, 0.6015], ["C", "4a", 0.1946, 0.3608, 0.4558], ["C", "4a", 0.2101, 0.3177, 0.0914], ["C", "4a", 0.2222, 0.0206, 0.9686], ["C", "4a", 0.2283, 0.3196, 0.9392], ["C", "4a", 0.2397, 0.1204, 0.4455], ["C", "4a", 0.258, 0.4163, 0.5844], ["C", "4a", 0.2961, 0.2801, 0.2425], ["C", "4a", 0.3312, 0.2829, 0.9364], ["C", "4a", 0.4004, 0.2442, 0.24], ["C", "4a", 0.4168, 0.245, 0.0869], ["H", "4a", 0.0035, 0.1285, 0.0196], ["H", "4a", 0.0145, 0.3271, 0.2457], ["H", "4a", 0.0174, 0.4605, 1.0015], ["H", "4a", 0.0208, 0.1154, 0.481], ["H", "4a", 0.092, 0.2035, 0.3233], ["H", "4a", 0.1299, 0.3466, 0.0927], ["H", "4a", 0.1625, 0.2051, 0.5555], ["H", "4a", 0.163, 0.3509, 0.8238], ["H", "4a", 0.2002, 0.1418, 0.9894], ["H", "4a", 0.2448, 0.4772, 0.2027], ["H", "4a", 0.3091, 0.0253, 0.9572], ["H", "4a", 0.3565, 0.4081, 0.6721], ["H", "4a", 0.3468, 0.284, 0.8188], ["H", "4a", 0.4063, 0.0572, 0.7733], ["H", "4a", 0.4143, 0.499, 0.0144], ["H", "4a", 0.4671, 0.2157, 0.3582], ["H", "4a", 0.4966, 0.216, 0.0841], ["P", "4a", 0.2833, 0.278, 0.4484], ["O", "4a", 0.3378, 0.1141, 0.4333], ["O", "4a", 0.4093, 0.2756, 0.6044]], "relaxed_in": "r²SCAN+rVV10", "starting_structure": "a measured one from the Crystallography Open Database"}, "ground_state": {"method": "r²SCAN+rVV10", "program": "dft", "energy_above_hull_meV_per_atom": 180, "magnetic_order": "none"}, "notes_on_the_results": {"notes": ["Electrons, whose edge lies at the zone-boundary point k = (0, 1, 0): 1.76 mₑ along c, 35.5 along b and 82 normal to the bc plane, with a harmonic mean of 4.93. Their density-of-states mass, with all bands and valleys, is 6.26 mₑ. At the edge's own wavevector, the next band lies 0.49 eV higher. Among the states within 0.1 eV of the edge, that vertical distance falls to about 0.30 eV.", "The valence band comes within 0.02 eV of its top at the zone-boundary point k = (0, 1, 0) too.", "Holes, whose edge lies at a point near k = (0.04, 0, −0.29): 110 mₑ along b, 160 at 18° from [10−1] and 290 at 4° from [101], with a harmonic mean of 160. Their band comes within 0.02 eV of that edge at the zone-boundary point k = (0, 1, 0), where the gap counts as direct. Their density-of-states mass, with all bands and valleys, is 23.9 mₑ. At the edge's own wavevector, the next band lies 0.02 eV lower. Among the states within 0.1 eV of the edge, that vertical distance falls to zero.", "The remaining notes are on the crystal's structure and ground state.", "Its volume ends 6% smaller than in the measured structure from which it began. The calculation leaves out thermal and zero-point expansion."], "on_the_method": {"known_error": "We have no test on crystals of molecules or on bands as narrow as its electrons' and holes', whose masses depend strongly on the functional, and whose real carriers often hop as small polarons."}}, "run_times": {"this_property": ["r²SCAN+rVV10 single point with band energies, 6 runs (80 atoms, 18 k-points): from 8 s (bands at 1 k-point) to 3.7 min (bands at 320 k-points) on 16 vCPUs, summing to 9.7 min.", "BoltzTraP2, band interpolation and Boltzmann transport (80 atoms, 10 bands, 374 irreducible k-points): 3 s on 4 vCPUs (AMD EPYC).", "Together these used 2.6 vCPU-hours."]}}